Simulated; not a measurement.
{"material": "Ca₅Au₃ on GaAs(001)", "family": "metallic compounds on III–V and II–VI semiconductors", "design": {"semiconductor": "GaAs", "face": "(001)", "contact": "Ca5Au3"}, "name": "Ca₅Au₃ on GaAs(001)", "semiconductor": "GaAs", "semiconductor_face": "(001)", "contact": "Ca5Au3", "contact_structure": "relaxed from COD 1510483", "contact_space_group": "I4/mcm", "spin": "none, so any magnetic order is left out", "terminating_element": null, "segregated_element": null, "method": "Periodic cells of alternating semiconductor and contact, each with two interfaces and its own orientation of the contact, which takes the strain. The learned potential PET-MAD chose each cell's endings and arrangement. Our DFT code then relaxed all but the semiconductor's middle in r²SCAN (PAW, 480 eV). A barrier joins r²SCAN's Fermi level to the bulk's HSE06 band edges through the electrostatic potential in that middle, with spin–orbit coupling in the valence edge. It and the interface energy are means of the cell's two interfaces. The interface energy is against the bulk semiconductor and the strained contact, whose strain energy is the learned potential's, at the chemical potentials given, which are in the middle of any range that is left free, and against the pure element for any added atoms. That with no reservoir has each cell at the potentials that favour it least, of those that the two crystals allow. A relaxation has settled once its forces are under 0.12 eV/Å and the next step promises under 0.03 eV, or once they are under 0.35 eV/Å and two steps have gained under 0.03 eV.", "check_against_measurements": {"summary": "This method failed its comparison with measurements on such contacts. Against 47 published barriers of cleanly laid contacts on III–V crystals, nearly all pure metals and two on an antimony-covered face, it was 0.30 eV off (root mean square), and 0.19 eV too low on average. The difference between two contacts on one crystal was 0.22 eV off, which is worse than the 0.17 eV of predicting none, though the difference between two semiconductors under one metal did beat that. These compounds, the ordered alloys and interface energies are unchecked. So these values are this method's, and aren't known to be a real contact's.", "properties": {}}, "notes": ["arsenic's chemical potential is against its layers as r²SCAN relaxed them, which lie much further apart than in grey arsenic", "every interface is clean and at 0 K; the search lets the outer 3 to 4 Å of each crystal mix, which for a reactive metal can take up most or all of the contact, as that may be only 11 Å thick", "the search is short and can miss the lowest arrangement, and the barriers have no image lowering or band bending", "the k-mesh is shifted to leave out the zone's centre, so states at a band's very edge aren't sampled; a negative barrier means that the Fermi level lies in the band, and its size is rough", "VASP supplied the band edges' small steps from the k-mesh to the true extrema, and the spin–orbit shift"], "caution": "Some of these results are doubtful; see the notes after them.", "electron_barrier_eV": 0.38, "hole_barrier_eV": 0.85, "hse06_band_gap_eV": 1.23, "interface_energy_J_per_m2": -1.11, "interface_energy_with_no_reservoir_J_per_m2": -0.47, "values_are": "means over the cells", "cells_without_a_result": 0, "barrier_standard_error_eV": 0.16, "barrier_standard_error_is": "from the difference between a cell's two interfaces", "chemical_potentials_against_the_elements_eV": {"Ga": -0.45, "As": -0.45, "Ca": -0.57, "Au": -0.95}, "cells": [{"contact_face": "(001)", "contact_strains_percent": [2.7, 2.7], "area_angstrom2": 64.3, "formula": "As38Au14Ca29Ga32", "electron_barrier_eV": 0.42, "hole_barrier_eV": 0.8, "interface_energy_J_per_m2": -1.28, "rough_electron_barriers_at_the_semiconductors_upper_and_lower_faces_from_the_field_in_its_middle_eV": [0.1, 0.75], "k_mesh": [4, 4, 1], "largest_force_eV_per_angstrom": 0.09, "relaxation_settled": true, "thickest_mixed_layer_angstrom": 4.2, "contact_atoms": 43, "contact_atoms_over_3.6_angstrom_from_the_semiconductors": 22, "structure_from_the_learned_potential": {"lattice_angstrom": [[8.019, 0.0, 0.0], [0.0, 8.019, 0.0], [-2.829, 0.267, 43.166]], "species": ["Ca", "Ca", "Ca", "Ca", "Au", "Au", "As", "As", "Ca", "Ca", "Ca", "Ca", "As", "As", "As", "As", "Ga", "Ga", "Ga", "Ga", "As", "As", "As", "As", "Ga", "Ga", "Ga", "Ga", "As", "As", "As", "As", "Ga", "Ga", "Ga", "Ga", "As", "As", "As", "As", "Ga", "Ga", "Ga", "Ga", "As", "As", "As", "As", "Ga", "Ga", "Ga", "Ga", "As", "As", "As", "As", "Ga", "Ga", "Ga", "Ga", "As", "As", "As", "As", "Ga", "Ga", "Ga", "Ga", "As", "As", "As", "As", "Ca", "Ga", "Ga", "Ga", "Ga", "As", "As", "Ca", "Ca", "Ca", "Ca", "As", "As", "Au", "Au", "Ca", "Ca", "Ca", "Ca", "Ca", "Ca", "Au", "Au", "Au", "Au", "Ca", "Ca", "Ca", "Ca", "Au", "Au", "Ca", "Ca", "Ca", "Ca", "Ca", "Ca", "Au", "Au", "Au", "Au"], "cartesian_positions_angstrom": [[3.479, 2.22, -16.022], [2.15, 6.471, -16.053], [7.554, 3.803, -16.086], [6.214, 7.428, -16.09], [8.768, 9.174, -15.112], [4.581, 4.949, -15.238], [6.037, 1.851, -14.707], [8.048, 5.978, -13.94], [1.969, 0.019, -12.446], [1.988, 3.978, -12.578], [6.072, 0.039, -12.412], [6.028, 3.93, -12.57], [4.007, 5.992, -11.637], [0.047, 2.014, -11.442], [3.962, 2.005, -11.499], [0.013, 5.972, -11.397], [2.025, 2.02, -9.91], [5.854, 5.987, -9.938], [2.172, 5.993, -9.922], [5.992, 2.02, -9.953], [2.021, 8.01, -8.528], [6.005, 8.014, -8.552], [2.021, 4.012, -8.498], [6.001, 4.004, -8.518], [4.014, -0.004, -7.088], [4.012, 4.008, -7.063], [0.002, 8.0, -7.116], [0.001, 4.024, -7.094], [4.015, 6.017, -5.673], [4.012, 1.996, -5.676], [8.016, 6.016, -5.68], [8.019, 1.998, -5.705], [6.015, 2.005, -4.253], [6.015, 6.015, -4.253], [2.005, 2.005, -4.253], [2.005, 6.015, -4.253], [6.015, 4.01, -2.835], [6.015, 0.0, -2.835], [2.005, 4.01, -2.835], [2.005, 0.0, -2.835], [0.0, 0.0, -1.418], [0.0, 4.01, -1.418], [4.01, 0.0, -1.418], [4.01, 4.01, -1.418], [0.0, 2.005, 0.0], [0.0, 6.015, 0.0], [4.01, 2.005, 0.0], [4.01, 6.015, 0.0], [2.005, 6.015, 1.418], [2.005, 2.005, 1.418], [6.015, 6.015, 1.418], [6.015, 2.005, 1.418], [2.005, 0.0, 2.835], [2.005, 4.01, 2.835], [6.015, 0.0, 2.835], [6.015, 4.01, 2.835], [4.01, 4.01, 4.253], [4.01, 0.0, 4.253], [8.019, 4.01, 4.253], [8.019, 0.0, 4.253], [4.003, 6.014, 5.692], [4.002, 2.005, 5.671], [8.022, 6.014, 5.699], [8.023, 2.005, 5.684], [6.006, 2.002, 7.064], [2.009, 2.011, 7.095], [5.991, 6.023, 7.095], [2.022, 6.012, 7.118], [6.042, 3.965, 8.54], [1.986, 0.041, 8.571], [6.072, 0.047, 8.558], [1.953, 3.974, 8.59], [7.959, 6.022, 9.686], [4.037, 0.021, 9.944], [4.021, 3.995, 9.944], [7.973, 3.228, 10.134], [0.052, 0.783, 10.144], [4.051, 6.022, 11.524], [4.029, 2.012, 11.562], [1.813, 4.032, 12.427], [6.267, 0.124, 12.486], [1.908, 7.969, 12.516], [6.156, 3.918, 12.543], [7.772, 6.008, 13.743], [0.489, 2.007, 14.028], [2.221, 5.474, 15.136], [5.867, 1.512, 15.165], [3.155, 2.559, 15.796], [4.842, 6.621, 15.854], [7.59, 3.985, 15.956], [0.476, 7.886, 15.962], [2.118, 5.29, 18.107], [5.95, 1.291, 18.12], [3.034, 0.208, 18.001], [5.024, 4.22, 17.994], [0.998, 2.291, 18.101], [7.045, 6.301, 18.106], [0.695, 7.946, 20.033], [4.705, 6.596, 20.052], [3.339, 2.593, 20.031], [7.373, 3.949, 20.042], [2.023, 5.258, 21.51], [6.014, 1.271, 21.497], [7.338, 6.623, 22.972], [0.686, 2.557, 22.99], [3.366, 7.961, 22.994], [4.693, 3.917, 22.996], [6.02, 1.289, 25.019], [1.967, 5.232, 24.906], [7.074, 4.239, 24.987], [0.987, 0.199, 24.963], [5.022, 6.312, 24.951], [3.051, 2.28, 24.981]]}, "structure_relaxed_in_r2scan": {"lattice_angstrom": [[8.019, 0.0, 0.0], [0.0, 8.019, 0.0], [-2.848, 0.304, 43.382]], "species": ["Ca", "Ca", "Ca", "Ca", "Au", "Au", "As", "As", "Ca", "Ca", "Ca", "Ca", "As", "As", "As", "As", "Ga", "Ga", "Ga", "Ga", "As", "As", "As", "As", "Ga", "Ga", "Ga", "Ga", "As", "As", "As", "As", "Ga", "Ga", "Ga", "Ga", "As", "As", "As", "As", "Ga", "Ga", "Ga", "Ga", "As", "As", "As", "As", "Ga", "Ga", "Ga", "Ga", "As", "As", "As", "As", "Ga", "Ga", "Ga", "Ga", "As", "As", "As", "As", "Ga", "Ga", "Ga", "Ga", "As", "As", "As", "As", "Ca", "Ga", "Ga", "Ga", "Ga", "As", "As", "Ca", "Ca", "Ca", "Ca", "As", "As", "Au", "Au", "Ca", "Ca", "Ca", "Ca", "Ca", "Ca", "Au", "Au", "Au", "Au", "Ca", "Ca", "Ca", "Ca", "Au", "Au", "Ca", "Ca", "Ca", "Ca", "Ca", "Ca", "Au", "Au", "Au", "Au"], "cartesian_positions_angstrom": [[3.478, 2.216, -16.178], [2.222, 6.395, -16.282], [7.594, 3.726, -16.265], [6.199, 7.433, -16.291], [8.774, 9.028, -15.277], [4.676, 4.889, -15.398], [6.019, 1.852, -14.829], [8.035, 6.014, -14.492], [1.916, -0.042, -12.485], [1.911, 4.094, -12.507], [6.136, -0.018, -12.512], [6.092, 3.992, -12.62], [4.013, 6.013, -11.533], [0.044, 2.022, -11.454], [3.954, 2.012, -11.556], [0.003, 6.003, -11.277], [2.046, 2.02, -9.938], [5.962, 6.002, -9.892], [2.062, 6.014, -9.867], [5.968, 2.021, -9.99], [2.03, 8.043, -8.496], [5.985, 8.045, -8.526], [2.031, 3.997, -8.481], [5.984, 3.986, -8.506], [4.014, 0.016, -7.073], [4.012, 3.996, -7.058], [-0.006, 8.023, -7.12], [-0.004, 4.01, -7.108], [4.014, 6.019, -5.666], [4.011, 2.002, -5.644], [8.014, 6.018, -5.684], [8.017, 2.004, -5.679], [6.015, 2.005, -4.253], [6.015, 6.015, -4.253], [2.005, 2.005, -4.253], [2.005, 6.015, -4.253], [6.015, 4.01, -2.835], [6.015, 0.0, -2.835], [2.005, 4.01, -2.835], [2.005, 0.0, -2.835], [0.0, 0.0, -1.418], [0.0, 4.01, -1.418], [4.01, 0.0, -1.418], [4.01, 4.01, -1.418], [0.0, 2.005, 0.0], [0.0, 6.015, 0.0], [4.01, 2.005, 0.0], [4.01, 6.015, 0.0], [2.005, 6.015, 1.418], [2.005, 2.005, 1.418], [6.015, 6.015, 1.418], [6.015, 2.005, 1.418], [2.005, 0.0, 2.835], [2.005, 4.01, 2.835], [6.015, 0.0, 2.835], [6.015, 4.01, 2.835], [4.01, 4.01, 4.253], [4.01, 0.0, 4.253], [8.019, 4.01, 4.253], [8.019, 0.0, 4.253], [3.998, 6.014, 5.698], [4.001, 2.005, 5.65], [8.021, 6.015, 5.702], [8.027, 2.005, 5.684], [5.994, 2.001, 7.048], [2.025, 2.009, 7.086], [5.99, 6.02, 7.105], [2.018, 6.008, 7.136], [6.04, 3.954, 8.538], [1.981, 0.044, 8.574], [6.064, 0.056, 8.554], [1.955, 3.964, 8.595], [7.929, 6.007, 9.749], [4.035, 0.012, 9.956], [4.025, 3.989, 9.957], [7.975, 3.213, 10.121], [0.037, 0.779, 10.117], [4.062, 6.018, 11.527], [4.032, 2.005, 11.558], [1.807, 4.02, 12.458], [6.28, 0.104, 12.526], [1.882, 7.968, 12.526], [6.191, 3.897, 12.584], [7.82, 6.002, 13.76], [0.392, 2.002, 13.992], [2.256, 5.476, 15.126], [5.834, 1.52, 15.162], [3.152, 2.573, 15.824], [4.85, 6.635, 15.885], [7.609, 3.979, 15.959], [0.475, 7.888, 15.95], [2.147, 5.296, 18.086], [5.942, 1.304, 18.09], [3.03, 0.216, 18.011], [5.042, 4.23, 18.01], [0.985, 2.292, 18.086], [7.079, 6.306, 18.087], [0.687, 7.937, 19.99], [4.715, 6.624, 20.012], [3.345, 2.61, 20.001], [7.397, 3.944, 19.999], [2.037, 5.233, 21.508], [6.02, 1.249, 21.489], [7.347, 6.648, 23.001], [0.656, 2.571, 23.014], [3.394, 7.931, 23.036], [4.661, 3.904, 23.031], [6.021, 1.283, 25.085], [1.969, 5.217, 24.946], [7.061, 4.238, 24.96], [0.987, 0.213, 24.952], [5.007, 6.294, 24.952], [3.039, 2.272, 24.985]]}}, {"contact_face": "(101)", "contact_strains_percent": [2.7, -2.9], "area_angstrom2": 64.3, "formula": "As39Au15Ca27Ga32", "electron_barrier_eV": 0.33, "hole_barrier_eV": 0.89, "interface_energy_J_per_m2": -0.94, "k_mesh": [4, 4, 1], "largest_force_eV_per_angstrom": 0.06, "relaxation_settled": true, "thickest_mixed_layer_angstrom": 2.7, "contact_atoms": 42, "contact_atoms_over_3.6_angstrom_from_the_semiconductors": 20, "structure_from_the_learned_potential": {"lattice_angstrom": [[-8.019, 0.0, 0.0], [-4.01, -8.019, 0.0], [-0.107, -2.069, 42.718]], "species": ["Au", "Au", "Au", "As", "Ca", "Ca", "Ca", "Ca", "As", "As", "As", "As", "Ga", "Ga", "Ga", "Ga", "As", "As", "As", "As", "Ga", "Ga", "Ga", "Ga", "As", "As", "As", "As", "Ga", "Ga", "Ga", "Ga", "As", "As", "As", "As", "Ga", "Ga", "Ga", "Ga", "As", "As", "As", "As", "Ga", "Ga", "Ga", "Ga", "As", "As", "As", "As", "Ga", "Ga", "Ga", "Ga", "As", "As", "As", "As", "Ga", "Ga", "Ga", "Ga", "As", "As", "As", "As", "Ga", "Ga", "Ga", "Ga", "As", "As", "As", "As", "Ca", "Ca", "Ca", "Ca", "As", "Au", "As", "Au", "Ca", "Au", "Ca", "Ca", "Ca", "Au", "Ca", "Au", "Ca", "Au", "Ca", "Ca", "Ca", "Au", "Ca", "Au", "Ca", "Au", "Ca", "Ca", "Ca", "Au", "Ca", "Au", "Ca", "Au", "Ca", "Ca", "Ca"], "cartesian_positions_angstrom": [[-1.934, -1.285, -15.508], [-3.211, -4.006, -15.211], [-8.555, -6.576, -14.405], [-7.659, -1.697, -13.911], [-6.004, -4.109, -12.663], [-2.068, -0.056, -12.65], [-9.99, -4.076, -12.529], [-6.029, 0.017, -12.128], [-7.983, -6.032, -11.478], [-4.051, -6.042, -11.552], [-4.031, -2.073, -11.606], [-7.995, -2.145, -11.394], [-5.988, -6.023, -9.955], [-10.044, -5.966, -9.919], [-2.136, -1.979, -9.954], [-5.9, -2.075, -9.902], [-10.011, -8.025, -8.551], [-6.025, -8.015, -8.536], [-2.015, -3.978, -8.528], [-5.998, -4.046, -8.502], [-8.018, -0.02, -7.11], [-8.018, -8.009, -7.088], [-8.017, -4.003, -7.091], [-4.006, -4.017, -7.059], [-4.006, -6.036, -5.69], [-8.022, -6.007, -5.688], [-8.018, -2.007, -5.687], [-4.011, -2.001, -5.684], [-6.015, -2.005, -4.253], [-2.005, -2.005, -4.253], [-6.015, -6.015, -4.253], [-10.024, -6.015, -4.253], [-6.015, 0.0, -2.835], [-2.005, 0.0, -2.835], [-6.015, -4.01, -2.835], [-2.005, -4.01, -2.835], [-4.01, -4.01, -1.418], [-8.019, -4.01, -1.418], [0.0, 0.0, -1.418], [-4.01, 0.0, -1.418], [-4.01, -2.005, 0.0], [-8.019, -2.005, 0.0], [-4.01, -6.015, 0.0], [-8.019, -6.015, 0.0], [-10.024, -6.015, 1.418], [-6.015, -6.015, 1.418], [-6.015, -2.005, 1.418], [-2.005, -2.005, 1.418], [-2.005, -4.01, 2.835], [-6.015, -4.01, 2.835], [-6.015, 0.0, 2.835], [-2.005, 0.0, 2.835], [-8.019, -8.019, 4.253], [-4.01, -8.019, 4.253], [-4.01, -4.01, 4.253], [-8.019, -4.01, 4.253], [-8.025, -6.015, 5.699], [-4.004, -6.014, 5.687], [-4.011, -2.008, 5.671], [-8.024, -2.004, 5.671], [-2.009, -2.027, 7.077], [-6.017, -1.998, 7.066], [-6.006, -6.008, 7.094], [-10.033, -6.003, 7.12], [-2.018, -0.02, 8.498], [-6.019, -0.016, 8.533], [-6.027, -3.986, 8.504], [-10.021, -3.998, 8.554], [-8.052, -0.181, 9.906], [-4.051, -3.836, 9.92], [-3.998, -0.021, 9.938], [-7.985, -3.969, 9.967], [-3.948, -6.01, 11.269], [-7.948, -6.005, 11.45], [-3.976, -1.963, 11.549], [-8.021, -2.031, 11.574], [-6.053, -0.003, 12.487], [-6.007, -7.98, 12.591], [-2.006, -4.052, 12.525], [-5.896, -3.656, 12.951], [-4.058, -5.956, 13.765], [-7.79, -5.654, 14.133], [-5.988, -1.524, 15.223], [-0.586, -0.425, 15.359], [-9.896, -6.61, 15.766], [-3.336, -4.043, 15.74], [-5.859, -5.964, 16.374], [-8.353, -3.297, 16.067], [-3.294, -1.194, 16.583], [-5.484, -3.184, 17.499], [-7.133, -0.702, 18.041], [-8.531, -6.898, 18.582], [-3.108, -4.767, 18.703], [-1.545, -2.246, 19.065], [-7.209, -4.215, 19.711], [-4.492, -1.842, 20.074], [-5.806, -7.439, 20.27], [-7.456, -1.368, 20.995], [-9.906, -6.828, 21.415], [-4.48, -4.848, 21.737], [-1.82, -2.988, 22.059], [-3.46, -0.465, 22.634], [-5.819, -2.376, 23.365], [-0.486, -0.078, 23.609], [-7.106, -5.61, 23.542], [-9.592, -7.475, 24.413], [-3.194, -4.921, 24.69], [-8.513, -3.059, 24.81], [-3.204, -1.095, 25.706], [-5.589, -6.575, 26.048], [-7.504, -0.992, 27.067], [-8.429, -5.881, 26.824], [-5.024, -3.671, 27.566]]}, "structure_relaxed_in_r2scan": {"lattice_angstrom": [[-8.019, 0.0, 0.0], [-4.01, -8.019, 0.0], [-0.409, -2.047, 42.894]], "species": ["Au", "Au", "Au", "As", "Ca", "Ca", "Ca", "Ca", "As", "As", "As", "As", "Ga", "Ga", "Ga", "Ga", "As", "As", "As", "As", "Ga", "Ga", "Ga", "Ga", "As", "As", "As", "As", "Ga", "Ga", "Ga", "Ga", "As", "As", "As", "As", "Ga", "Ga", "Ga", "Ga", "As", "As", "As", "As", "Ga", "Ga", "Ga", "Ga", "As", "As", "As", "As", "Ga", "Ga", "Ga", "Ga", "As", "As", "As", "As", "Ga", "Ga", "Ga", "Ga", "As", "As", "As", "As", "Ga", "Ga", "Ga", "Ga", "As", "As", "As", "As", "Ca", "Ca", "Ca", "Ca", "As", "Au", "As", "Au", "Ca", "Au", "Ca", "Ca", "Ca", "Au", "Ca", "Au", "Ca", "Au", "Ca", "Ca", "Ca", "Au", "Ca", "Au", "Ca", "Au", "Ca", "Ca", "Ca", "Au", "Ca", "Au", "Ca", "Au", "Ca", "Ca", "Ca"], "cartesian_positions_angstrom": [[-1.654, -1.354, -15.682], [-2.842, -4.139, -15.284], [-8.259, -6.556, -14.432], [-7.241, -1.506, -14.551], [-6.117, -3.944, -12.548], [-1.866, -0.086, -12.745], [-10.037, -4.019, -12.459], [-6.116, -0.013, -12.276], [-8.012, -6.024, -11.52], [-4.081, -5.991, -11.513], [-4.036, -2.01, -11.53], [-8.105, -2.042, -11.312], [-6.033, -6.046, -9.967], [-10.069, -5.988, -9.939], [-2.076, -1.996, -9.882], [-6.045, -2.057, -9.892], [-10.036, -8.019, -8.535], [-6.066, -8.008, -8.495], [-2.061, -4.018, -8.489], [-6.022, -4.057, -8.501], [-8.043, -0.011, -7.116], [-8.049, -8.004, -7.08], [-8.042, -4.014, -7.105], [-4.04, -4.038, -7.058], [-4.015, -6.042, -5.663], [-8.029, -6.007, -5.666], [-8.023, -2.009, -5.683], [-4.018, -2.005, -5.674], [-6.015, -2.005, -4.253], [-2.005, -2.005, -4.253], [-6.015, -6.015, -4.253], [-10.024, -6.015, -4.253], [-6.015, 0.0, -2.835], [-2.005, 0.0, -2.835], [-6.015, -4.01, -2.835], [-2.005, -4.01, -2.835], [-4.01, -4.01, -1.418], [-8.019, -4.01, -1.418], [0.0, 0.0, -1.418], [-4.01, 0.0, -1.418], [-4.01, -2.005, 0.0], [-8.019, -2.005, 0.0], [-4.01, -6.015, 0.0], [-8.019, -6.015, 0.0], [-10.024, -6.015, 1.418], [-6.015, -6.015, 1.418], [-6.015, -2.005, 1.418], [-2.005, -2.005, 1.418], [-2.005, -4.01, 2.835], [-6.015, -4.01, 2.835], [-6.015, 0.0, 2.835], [-2.005, 0.0, 2.835], [-8.019, -8.019, 4.253], [-4.01, -8.019, 4.253], [-4.01, -4.01, 4.253], [-8.019, -4.01, 4.253], [-8.024, -6.014, 5.686], [-4.002, -6.013, 5.678], [-4.008, -2.01, 5.665], [-8.024, -2.005, 5.664], [-2.006, -2.026, 7.082], [-6.017, -2.003, 7.068], [-6.006, -6.01, 7.09], [-10.029, -6.007, 7.117], [-2.011, -0.015, 8.484], [-6.012, -0.016, 8.511], [-6.024, -3.992, 8.499], [-10.012, -4.003, 8.543], [-8.041, -0.162, 9.895], [-4.041, -3.862, 9.916], [-3.993, -0.017, 9.924], [-7.982, -3.981, 9.972], [-4.02, -6.016, 11.256], [-7.983, -6.018, 11.448], [-3.972, -1.956, 11.492], [-8.031, -2.023, 11.528], [-6.077, 0.001, 12.5], [-6.02, -7.985, 12.636], [-2.019, -4.032, 12.524], [-5.882, -3.588, 12.983], [-4.046, -5.91, 13.762], [-7.801, -5.603, 14.072], [-5.97, -1.469, 15.204], [-0.608, -0.348, 15.36], [-9.856, -6.577, 15.775], [-3.301, -4.03, 15.675], [-5.907, -5.909, 16.343], [-8.364, -3.24, 16.012], [-3.274, -1.196, 16.626], [-5.479, -3.168, 17.485], [-7.138, -0.687, 18.002], [-8.535, -6.87, 18.575], [-3.105, -4.712, 18.663], [-1.528, -2.242, 19.117], [-7.213, -4.19, 19.671], [-4.499, -1.822, 20.068], [-5.848, -7.434, 20.306], [-7.48, -1.344, 20.936], [-9.929, -6.829, 21.426], [-4.476, -4.888, 21.846], [-1.852, -2.984, 22.112], [-3.482, -0.477, 22.667], [-5.87, -2.388, 23.291], [-0.511, -0.065, 23.585], [-7.097, -5.639, 23.627], [-9.59, -7.532, 24.428], [-3.177, -4.987, 24.776], [-8.555, -3.073, 24.762], [-3.207, -1.114, 25.782], [-5.515, -6.648, 26.071], [-7.305, -1.006, 26.876], [-8.391, -5.943, 26.92], [-4.896, -3.738, 27.791]]}}], "notes_on_the_results": {"notes": ["in cells 1 and 2 the two interfaces together are rich in the semiconductor's anions, as the search could choose among a face's endings and add atoms; a real contact with fewer to draw on could have another barrier", "at electron barriers under 0.23 eV the Fermi level is inside r²SCAN's own conduction band, whose electrons may hold the barrier up", "in all of its cells the two crystals have mixed, so the interface isn't abrupt: the barrier there is that of the mixed layer found, and not of the contact's own crystal and face, and the interface energy includes the heat of that reaction, as far as this thin cell and short search let it go", "the search could add or remove atoms at the chemical potentials given, as if from a reservoir, and the interface energy includes what that gained; had the two crystals been their only source, with pure elements left over, the same cells would give −0.47 J/m², or less if those elements reacted in turn", "the calculated gap is 0.2 to 0.4 eV narrower than the measured one"]}, "run_times": ["structure search with the learned potential PET-MAD, 2 runs (113 atoms): 514 to 635 s each on 16 vCPUs (AMD EPYC, Intel Xeon).", "r²SCAN relaxation in our DFT code, 2 runs (113 atoms): 164 to 179 s each on 16 vCPUs (AMD EPYC).", "r²SCAN single point in our DFT code (113 atoms): 1,072 s on 16 vCPUs (Intel Xeon).", "r²SCAN single point in our DFT code (113 atoms): 194 s on 16 vCPUs (Intel Xeon)."]}